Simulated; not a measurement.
{"formula": "LaCe3Ac2N6", "space_group": "C2/m", "property": "band gap", "method": {"name": "HSE06, without phonons or spin–orbit coupling", "program": "dft", "known_error": "In our tests HSE06 left no gap in two magnets that are measured to have one of about 1 eV or more."}, "notes": ["The calculation keeps the crystal's symmetry, so it could miss a gap that needs orbitals or charges to order, or atoms to pair.", "The remaining notes are on the crystal's structure and ground state.", "r²SCAN leaves the 4f electron of trivalent Ce at the Fermi level, which can make an insulator a metal. A partly filled 4f shell has several states in r²SCAN, and a calculation can end in one that is up to 0.1 eV per atom above the lowest.", "r²SCAN can give a metal moments that are too large, or that the real one lacks, and can choose the wrong order."], "caution": "The crystal's structure or ground state is in some doubt; see the notes after the results.", "structure": {"cell": {"a": 16.218, "b": 3.697, "c": 7.445, "beta": 103.75}, "sites": [["La", "2a", 0, 0, 0], ["Ce", "2c", 0, 0, 0.5], ["Ce", "4i", 0.3357, 0, 0.1658], ["Ac", "4i", 0.3342, 0, 0.6691], ["N", "4i", 0.1587, 0, 0.6007], ["N", "4i", 0.1689, 0, 0.0646], ["N", "4i", 0.4938, 0, 0.2568]], "relaxed_in": "r²SCAN", "starting_structure": "a calculated one from the Alexandria database"}, "values": {"band_gap_eV": 0.0, "sizes_of_the_largest_moments_within_atomic_spheres_μB": {"Ce": 0.85}}, "ground_state": {"method": "r²SCAN", "program": "dft", "energy_above_hull_meV_per_atom": 21, "band_gap_eV": 0.0, "band_gap_with_spin_orbit_eV": 0.0, "magnetic_order": "antiferromagnetic", "kind_of_order_is_decided_in_this_method": false}, "notes_on_the_results": {"notes": ["The remaining notes are on the crystal's structure and ground state.", "The magnetic order is undecided, since the lowest states are too close to rank with confidence."]}, "run_times": {"this_property": ["HSE06 single point with band energies, 2 runs (24 atoms, 12 k-points, bands at 4 k-points, spin-polarised): 17 to 30 min each on 32 vCPUs (Intel Xeon).", "PBEsol+U single point, 2 runs (24 atoms, 12 k-points, spin-polarised): 1.9 to 2.3 min each on 4 vCPUs (Intel Xeon).", "PBEsol+U search for the lowest filling of the orbitals (24 atoms, 12 k-points, spin-polarised, light settings): 10 min on 4 vCPUs (Intel Xeon).", "Together these used 26 vCPU-hours."]}}